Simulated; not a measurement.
{"formula": "CaAl2Si3O10·3H2O", "space_group": "Cc", "property": "spin–orbit splittings at the band edges", "method": {"name": "r²SCAN with spin–orbit coupling", "program": "dft", "known_error": "In our tests on 11 semiconductors with no atom heavier than tellurium, r²SCAN's split-off energies were typically 5% under the measured ones (in Carrier and Wei, arXiv:cond-mat/0403409), while its gaps are usually too narrow, and its spin splittings have had only one test against measurement (Sakano et al., arXiv:1205.3005)."}, "notes": ["The bands, and so the gap, were made self-consistent with spin–orbit coupling, with no atom moved.", "The remaining notes are on the crystal's structure and ground state.", "The gap in r²SCAN is typically 20 to 30% too narrow, by our tests."], "structure": {"cell": {"a": 6.511, "b": 18.958, "c": 9.772, "beta": 109.06}, "sites": [["Ca", "4a", 0.0009, 0.1074, -0.0008], ["Al", "4a", 0.1884, 0.0327, 0.3822], ["Al", "4a", 0.2746, 0.2121, 0.5457], ["H", "4a", 0.0274, 0.3943, 0.3194], ["H", "4a", 0.0752, 0.4685, 0.3937], ["H", "4a", 0.3409, 0.3078, 0.2192], ["H", "4a", 0.3701, 0.2014, 0.9905], ["H", "4a", 0.4582, 0.1597, 0.1353], ["H", "4a", 0.4389, 0.2551, 0.3512], ["Si", "4a", 0.0811, 0.0824, 0.6479], ["Si", "4a", 0.109, 0.3798, 0.9449], ["Si", "4a", 0.4008, 0.3329, 0.7774], ["O", "4a", 0.0226, 0.2186, 0.4091], ["O", "4a", 0.0455, 0.0989, 0.2636], ["O", "4a", 0.1118, 0.0211, 0.5383], ["O", "4a", 0.1138, 0.0503, 0.8066], ["O", "4a", 0.1409, 0.4228, 0.3854], ["O", "4a", 0.1753, 0.3621, 0.7999], ["O", "4a", 0.2543, 0.145, 0.6629], ["O", "4a", 0.3253, 0.1729, 0.0585], ["O", "4a", 0.3313, 0.3887, 0.081], ["O", "4a", 0.3387, 0.2959, 0.6208], ["O", "4a", 0.4112, 0.3045, 0.3224], ["O", "4a", 0.4652, 0.049, 0.4179], ["O", "4a", 0.4766, 0.1867, 0.4738]], "relaxed_in": "r²SCAN", "starting_structure": "a measured one from the Crystallography Open Database"}, "values": {"r²SCAN_gap_without_the_coupling_eV": 5.77, "r²SCAN_gap_with_the_coupling_eV": 5.77, "valence_top_at": "Γ", "conduction_bottom_at": "Γ", "valence_spin_splitting_meV": 0, "valence_spin_splitting_coefficient_α_eV_Å": "under 0.05", "conduction_spin_splitting_meV": 0, "conduction_spin_splitting_coefficient_α_eV_Å": "under 0.05"}, "ground_state": {"method": "r²SCAN", "program": "dft", "energy_above_hull_meV_per_atom": 8, "magnetic_order": "none"}, "notes_on_the_results": {"notes": ["Without the coupling, neither edge is a threefold level that lies clear of the other bands, so no split-off energy is given.", "Spins at the valence edge: the band's two branches lie within 1 meV of each other. Near Γ they have no splitting that is linear in k, or one with a coefficient under 0.05 eV Å. The fit gives about 0.005, which is too small to be resolved here.", "Spins at the conduction edge: the band's two branches lie within 1 meV of each other. Near Γ they have no splitting that is linear in k, or one with a coefficient under 0.05 eV Å."]}, "run_times": {"this_property": ["r²SCAN+SOC single point with band energies (50 atoms, 20 k-points, with a search for the band edges over many further k-points): 3.1 min on 16 vCPUs (AMD EPYC)."]}}